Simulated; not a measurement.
{"material": "β-Al₁.₅In₀.₅O₃/β-Ga₂O₃ on β-Ga₂O₃(001)", "family": "junctions of β-Ga₂O₃'s alloys", "design": {"substrate": "beta-Ga2O3", "face": "001", "first": "beta-Al1.5In0.5O3", "second": "beta-Ga2O3"}, "junction": "β-Al₁.₅In₀.₅O₃/β-Ga₂O₃ on β-Ga₂O₃(001)", "structure": "β-gallia", "substrate": "β-Ga₂O₃", "face": "(001)", "method": {"program": "dft", "version": "0.2.0 for most permittivities and relaxations of superlattices", "settings": "PAW at 520 eV. Each layer is relaxed in r²SCAN as a strained bulk crystal. Its band edges are those of a dielectric-dependent hybrid, which is PBE0 with its share of exact exchange set once to the inverse of the layer's electronic permittivity in r²SCAN. r²SCAN adds the shifts from a finer k-mesh and from spin–orbit coupling. The potentials at the atoms of an r²SCAN superlattice line up the two layers, whose middles are held while the interfaces relax, and the barriers are the mean of its two interfaces'."}, "check_against_measurements": {"summary": "The barrier for electrons was compared with 10 measured junctions of β-(Al,Ga)₂O₃ on β-Ga₂O₃ (Bhuiyan et al., 2020, 2021 and 2023; Wakabayashi et al., 2018), each a valence offset from photoemission plus measured gaps, with up to 52% Al, which was rounded to eighths. Its mean error was 0.07 eV in a value and 0.12 eV in a change between two junctions, but nine of the ten come from one laboratory and are uncertain by 0.15 to 0.2 eV, and four are on (100), which isn't offered here since its calculated value depends by up to 0.2 eV on where the alloy's cell is cut. The barrier for holes, on which the type of alignment rests, failed its check, and the face's effect, alloys with In or more Al, other substrates and the gaps are unchecked.", "properties": {"barrier for electrons": {"bar": "met", "least_change_taken_as_resolved": "0.2 eV"}}, "failed": {"barrier for holes": "an error in a change of 0.133 eV, against a bar of 0.06 and 0.125 for predicting no change"}}, "warnings": "An alloy is one small ordered cell, the interfaces are undoped, and the atoms don't vibrate. Whether a layer could be grown, or would relax its strain, separate or take another structure, is untested.", "definitions": "The barrier for electrons is the second layer's conduction edge less the first's, and that for holes is the first's valence edge less the second's. Of the four methods, the last is the result, and the only one that the check against measurements speaks of. The substrate only sets the lattice in the plane. Strain is positive under tension, against a lattice that in an alloy is interpolated linearly between calculated ones.", "barriers_from_the_first_layer_into_the_second_eV": {"r²SCAN": {"electrons": -0.773, "holes": 0.105}, "HSE06": {"electrons": -0.649, "holes": 0.069}, "dielectric-dependent hybrid": {"electrons": -0.812, "holes": -0.253}, "that hybrid with spin–orbit coupling": {"electrons": -0.813, "holes": -0.254}}, "calculated_alignment": "straddling (type I)", "layers": [{"material": "β-Al₁.₅In₀.₅O₃", "is_an_ordered_model_of_an_alloy": true, "strains_along_the_cell_vectors_in_the_plane_percent": [-0.24, 0.13], "principal_strains_in_the_plane_percent": [-0.24, 0.13], "strain_along_the_growth_percent": 0.71, "mean_bonds_A": {"In–O": 2.14, "Al–O": 1.969, "Al–O in tetrahedra": 1.774}, "electronic_permittivity_r2scan": 3.22, "share_of_exact_exchange": 0.311, "orbitals_of_the_edges_r2scan": {"valence": {"O 2p": 0.969, "Al 3p": 0.02}, "conduction": {"O 2s": 0.283, "O 2p": 0.092, "In 5s": 0.323, "In 5p": 0.02, "Al 3s": 0.275, "Al 3p": 0.008}}, "gap_eV": {"r²SCAN": 3.691, "HSE06": 4.75, "dielectric-dependent hybrid": 6.106, "that hybrid with spin–orbit coupling": 6.107}, "structure_before_relaxing_A": {"symbols": ["O", "O", "O", "O", "O", "O", "O", "O", "O", "O", "O", "O", "In", "Al", "In", "Al", "Al", "Al", "Al", "Al"], "cell": [[12.254, 0.0, 0.0], [0.0, 3.039, 0.0], [-1.300396, 0.0, 5.625467]], "positions": [[1.878866, 0.0, 0.618801], [8.005866, 1.5195, 0.618801], [5.743782, 0.0, 1.445745], [11.870782, 1.5195, 1.445745], [9.565785, 0.0, 2.458329], [3.438785, 1.5195, 2.458329], [1.387819, 0.0, 3.167138], [7.514819, 1.5195, 3.167138], [5.209822, 0.0, 4.179722], [-0.917178, 1.5195, 4.179722], [9.074737, 0.0, 5.006666], [2.947737, 1.5195, 5.006666], [7.679316, 0.0, 1.766397], [1.552316, 1.5195, 1.766397], [3.274288, 0.0, 3.859071], [9.401288, 1.5195, 3.859071], [10.884559, 0.0, 1.153221], [4.757559, 1.5195, 1.153221], [0.069045, 0.0, 4.472247], [6.196045, 1.5195, 4.472247]]}, "structure_after_relaxing_A": {"symbols": ["O", "O", "O", "O", "O", "O", "O", "O", "O", "O", "O", "O", "In", "Al", "In", "Al", "Al", "Al", "Al", "Al"], "cell": [[12.254, 0.0, 0.0], [0.0, 3.039, 0.0], [-1.246663, 0.0, 5.663421]], "positions": [[1.683482, 0.0, 0.548775], [8.047202, 1.5195, 0.525741], [5.556255, 0.0, 1.445821], [11.84022, 1.5195, 1.429477], [9.773254, 0.0, 2.567718], [3.308078, 1.5195, 2.236022], [1.234083, 0.0, 3.095703], [7.699259, 1.5195, 3.427398], [5.451082, 0.0, 4.217599], [-0.832883, 1.5195, 4.233943], [9.323855, 0.0, 5.114646], [2.960135, 1.5195, 5.13768], [7.696657, 0.0, 1.880711], [1.418769, 1.5195, 1.678308], [3.31068, 0.0, 3.78271], [9.588568, 1.5195, 3.985113], [10.962471, 0.0, 1.193935], [4.691113, 1.5195, 1.126756], [0.044866, 0.0, 4.469486], [6.316225, 1.5195, 4.536665]]}}, {"material": "β-Ga₂O₃", "is_an_ordered_model_of_an_alloy": false, "strains_along_the_cell_vectors_in_the_plane_percent": [0.0, 0.0], "principal_strains_in_the_plane_percent": [0.0, 0.0], "strain_along_the_growth_percent": -0.01, "mean_bonds_A": {"Ga–O": 1.998, "Ga–O in tetrahedra": 1.844}, "electronic_permittivity_r2scan": 3.77, "share_of_exact_exchange": 0.265, "orbitals_of_the_edges_r2scan": {"valence": {"O 2p": 0.986, "Ga 4p": 0.005, "Ga 3d": 0.007}, "conduction": {"O 2s": 0.318, "O 2p": 0.009, "Ga 4s": 0.66, "Ga 4p": 0.012}}, "gap_eV": {"r²SCAN": 3.023, "HSE06": 4.17, "dielectric-dependent hybrid": 5.04, "that hybrid with spin–orbit coupling": 5.041}, "structure_before_relaxing_A": {"symbols": ["O", "O", "O", "O", "O", "O", "O", "O", "O", "O", "O", "O", "Ga", "Ga", "Ga", "Ga", "Ga", "Ga", "Ga", "Ga"], "cell": [[12.254, 0.0, 0.0], [0.0, 3.039, 0.0], [-1.386625, 0.0, 5.641077]], "positions": [[1.869381, 0.0, 0.620518], [7.996381, 1.5195, 0.620518], [5.721621, 0.0, 1.449757], [11.848621, 1.5195, 1.449757], [9.528103, 0.0, 2.465151], [3.401103, 1.5195, 2.465151], [1.339272, 0.0, 3.175926], [7.466272, 1.5195, 3.175926], [5.145753, 0.0, 4.19132], [-0.981247, 1.5195, 4.19132], [8.997993, 0.0, 5.020559], [2.870993, 1.5195, 5.020559], [7.65224, 0.0, 1.771298], [1.52524, 1.5195, 1.771298], [3.215135, 0.0, 3.869779], [9.342135, 1.5195, 3.869779], [10.866882, 0.0, 1.156421], [4.739882, 1.5195, 1.156421], [0.000493, 0.0, 4.484656], [6.127493, 1.5195, 4.484656]]}, "structure_after_relaxing_A": {"symbols": ["O", "O", "O", "O", "O", "O", "O", "O", "O", "O", "O", "O", "Ga", "Ga", "Ga", "Ga", "Ga", "Ga", "Ga", "Ga"], "cell": [[12.254, 0.0, 0.0], [0.0, 3.039, 0.0], [-1.386338, 0.0, 5.640738]], "positions": [[1.861229, -0.0, 0.615715], [7.988229, 1.5195, 0.615715], [5.726313, -0.0, 1.445238], [11.853313, 1.5195, 1.445238], [9.524832, -0.0, 2.462098], [3.397832, 1.5195, 2.462098], [1.34283, -0.0, 3.178639], [7.46983, 1.5195, 3.178639], [5.141349, -0.0, 4.1955], [-0.985651, 1.5195, 4.1955], [9.006433, -0.0, 5.025023], [2.879433, 1.5195, 5.025023], [7.636168, -0.0, 1.773907], [1.509168, 1.5195, 1.773907], [3.231494, -0.0, 3.866831], [9.358494, 1.5195, 3.866831], [10.86025, -0.0, 1.157464], [4.73325, 1.5195, 1.157464], [0.007411, -0.0, 4.483274], [6.134411, 1.5195, 4.483274]]}}], "superlattice": {"thicknesses_A": {"β-Al₁.₅In₀.₅O₃": 14.2, "β-Ga₂O₃": 14.1}, "atoms_held": [1, 4, 7, 10, 13, 16, 19, 21, 23, 25, 26, 28, 31, 34, 37, 39, 41, 44, 46, 48, 51, 53, 54, 56, 58, 60, 63, 66, 69, 72, 75, 78, 80, 82, 85, 88, 91, 93, 95, 98], "structure_before_relaxing_A": {"symbols": ["O", "O", "O", "O", "O", "O", "O", "O", "O", "O", "O", "O", "O", "O", "O", "O", "O", "O", "O", "O", "O", "O", "O", "O", "O", "O", "O", "O", "O", "O", "In", "In", "In", "Al", "Al", "Al", "In", "In", "Al", "Al", "Al", "Al", "Al", "Al", "Al", "Al", "Al", "Al", "Al", "Al", "O", "O", "O", "O", "O", "O", "O", "O", "O", "O", "O", "O", "O", "O", "O", "O", "O", "O", "O", "O", "O", "O", "O", "O", "O", "O", "O", "O", "O", "O", "Ga", "Ga", "Ga", "Ga", "Ga", "Ga", "Ga", "Ga", "Ga", "Ga", "Ga", "Ga", "Ga", "Ga", "Ga", "Ga", "Ga", "Ga", "Ga", "Ga"], "cell": [[12.254, 0.0, 0.0], [0.0, 3.039, 0.0], [5.671497, 0.0, 28.260397]], "positions": [[1.683482, 0.0, 0.548775], [12.690819, 0.0, 6.212196], [11.444156, 0.0, 11.875617], [8.047202, 1.5195, 0.525741], [6.800539, 1.5195, 6.189162], [5.553876, 1.5195, 11.852583], [5.556255, 0.0, 1.445821], [4.309592, 0.0, 7.109242], [3.062929, 0.0, 12.772663], [11.84022, 1.5195, 1.429477], [10.593557, 1.5195, 7.092898], [9.346894, 1.5195, 12.756319], [9.773254, 0.0, 2.567718], [8.526591, 0.0, 8.231139], [7.279928, 0.0, 13.89456], [3.308078, 1.5195, 2.236022], [2.061415, 1.5195, 7.899443], [13.068752, 1.5195, 13.562864], [1.234083, 0.0, 3.095703], [12.24142, 0.0, 8.759124], [7.699259, 1.5195, 3.427398], [6.452596, 1.5195, 9.090819], [5.451082, 0.0, 4.217599], [4.204419, 0.0, 9.88102], [11.421117, 1.5195, 4.233943], [10.174454, 1.5195, 9.897364], [9.323855, 0.0, 5.114646], [8.077192, 0.0, 10.778067], [2.960135, 1.5195, 5.13768], [13.967472, 1.5195, 10.801101], [7.696657, 0.0, 1.880711], [6.449994, 0.0, 7.544132], [5.203331, 0.0, 13.207553], [1.418769, 1.5195, 1.678308], [12.426106, 1.5195, 7.341729], [11.179443, 1.5195, 13.00515], [3.31068, 0.0, 3.78271], [2.064017, 0.0, 9.446131], [9.588568, 1.5195, 3.985113], [8.341905, 1.5195, 9.648534], [10.962471, 0.0, 1.193935], [9.715808, 0.0, 6.857356], [8.469145, 0.0, 12.520777], [4.691113, 1.5195, 1.126756], [3.44445, 1.5195, 6.790177], [14.451787, 1.5195, 12.453598], [12.298866, 0.0, 4.469486], [11.052203, 0.0, 10.132907], [6.316225, 1.5195, 4.536665], [5.069562, 1.5195, 10.200086], [10.305403, 0.0, 17.594637], [8.919065, 0.0, 23.235375], [4.178403, 1.5195, 17.594637], [15.046065, 1.5195, 23.235375], [14.170487, 0.0, 18.42416], [12.784149, 0.0, 24.064898], [8.043487, 1.5195, 18.42416], [6.657149, 1.5195, 24.064898], [5.715006, 0.0, 19.44102], [16.582668, 0.0, 25.081758], [11.842006, 1.5195, 19.44102], [10.455668, 1.5195, 25.081758], [11.173342, 0.0, 14.516823], [9.787004, 0.0, 20.157561], [8.400666, 0.0, 25.798299], [5.046342, 1.5195, 14.516823], [15.914004, 1.5195, 20.157561], [14.527666, 1.5195, 25.798299], [14.971861, 0.0, 15.533684], [13.585523, 0.0, 21.174422], [12.199185, 0.0, 26.81516], [8.844861, 1.5195, 15.533684], [7.458523, 1.5195, 21.174422], [6.072185, 1.5195, 26.81516], [6.582945, 0.0, 16.363207], [5.196607, 0.0, 22.003945], [16.064269, 0.0, 27.644683], [12.709945, 1.5195, 16.363207], [11.323607, 1.5195, 22.003945], [9.937269, 1.5195, 27.644683], [3.826342, 0.0, 18.752829], [14.694004, 0.0, 24.393567], [9.953342, 1.5195, 18.752829], [8.567004, 1.5195, 24.393567], [13.062006, 0.0, 15.205015], [11.675668, 0.0, 20.845753], [10.28933, 0.0, 26.486491], [6.935006, 1.5195, 15.205015], [5.548668, 1.5195, 20.845753], [16.41633, 1.5195, 26.486491], [7.050424, 0.0, 18.136386], [5.664086, 0.0, 23.777124], [13.177424, 1.5195, 18.136386], [11.791086, 1.5195, 23.777124], [9.837923, 0.0, 15.821458], [8.451585, 0.0, 21.462196], [7.065247, 0.0, 27.102934], [3.710923, 1.5195, 15.821458], [14.578585, 1.5195, 21.462196], [13.192247, 1.5195, 27.102934]]}, "structure_after_relaxing_A": {"symbols": ["O", "O", "O", "O", "O", "O", "O", "O", "O", "O", "O", "O", "O", "O", "O", "O", "O", "O", "O", "O", "O", "O", "O", "O", "O", "O", "O", "O", "O", "O", "In", "In", "In", "Al", "Al", "Al", "In", "In", "Al", "Al", "Al", "Al", "Al", "Al", "Al", "Al", "Al", "Al", "Al", "Al", "O", "O", "O", "O", "O", "O", "O", "O", "O", "O", "O", "O", "O", "O", "O", "O", "O", "O", "O", "O", "O", "O", "O", "O", "O", "O", "O", "O", "O", "O", "Ga", "Ga", "Ga", "Ga", "Ga", "Ga", "Ga", "Ga", "Ga", "Ga", "Ga", "Ga", "Ga", "Ga", "Ga", "Ga", "Ga", "Ga", "Ga", "Ga"], "cell": [[12.254, 0.0, 0.0], [0.0, 3.039, 0.0], [5.671497, 0.0, 28.260397]], "positions": [[1.732634, 0.0, 0.644134], [12.690819, 0.0, 6.212196], [11.480964, 0.0, 11.883829], [8.059039, 1.5195, 0.4937], [6.800539, 1.5195, 6.189162], [5.567039, 1.5195, 11.821202], [5.529273, -0.0, 1.406645], [4.309592, 0.0, 7.109242], [3.012496, -0.0, 12.726846], [11.84652, 1.5195, 1.416741], [10.593557, 1.5195, 7.092898], [9.383855, 1.5195, 12.792162], [9.762654, -0.0, 2.568901], [8.526591, 0.0, 8.231139], [7.228731, -0.0, 13.807079], [3.324713, 1.5195, 2.239967], [2.061415, 1.5195, 7.899443], [13.078144, 1.5195, 13.692108], [1.240887, -0.0, 3.11555], [12.24142, 0.0, 8.759124], [7.688693, 1.5195, 3.407099], [6.452596, 1.5195, 9.090819], [5.457504, 0.0, 4.21876], [4.204419, 0.0, 9.88102], [11.420451, 1.5195, 4.222221], [10.174454, 1.5195, 9.897364], [9.323855, 0.0, 5.114646], [8.098267, 0.0, 10.777775], [2.960135, 1.5195, 5.13768], [13.926554, 1.5195, 10.806543], [7.676758, -0.0, 1.844369], [6.449994, 0.0, 7.544132], [5.120752, -0.0, 13.139111], [1.421944, 1.5195, 1.743099], [12.426106, 1.5195, 7.341729], [11.24152, 1.5195, 13.024226], [3.338587, 0.0, 3.78293], [2.064017, 0.0, 9.446131], [9.577309, 1.5195, 3.977709], [8.341905, 1.5195, 9.648534], [10.950256, -0.0, 1.205968], [9.715808, 0.0, 6.857356], [8.495843, 0.0, 12.511004], [4.669521, 1.5195, 1.06189], [3.44445, 1.5195, 6.790177], [14.386709, 1.5195, 12.483262], [12.298866, 0.0, 4.469486], [11.061947, 0.0, 10.137257], [6.316225, 1.5195, 4.536665], [5.063564, 1.5195, 10.185121], [10.33274, 0.0, 17.59945], [8.919065, 0.0, 23.235375], [4.153743, 1.5195, 17.598446], [15.046065, 1.5195, 23.235375], [14.170487, 0.0, 18.42416], [12.792212, 0.0, 24.076788], [8.043487, 1.5195, 18.42416], [6.659379, 1.5195, 24.042717], [5.715006, 0.0, 19.44102], [16.587513, -0.0, 25.099327], [11.842006, 1.5195, 19.44102], [10.444721, 1.5195, 25.06715], [11.113398, -0.0, 14.419056], [9.787004, 0.0, 20.157561], [8.388659, -0.0, 25.796192], [5.033923, 1.5195, 14.657805], [15.914004, 1.5195, 20.157561], [14.551108, 1.5195, 25.806419], [14.899664, -0.0, 15.487969], [13.585523, 0.0, 21.174422], [12.163002, -0.0, 26.792646], [8.889025, 1.5195, 15.579695], [7.458523, 1.5195, 21.174422], [6.083672, 1.5195, 26.773461], [6.630282, 0.0, 16.364966], [5.196607, 0.0, 22.003945], [16.155383, 0.0, 27.744146], [12.678269, 1.5195, 16.32245], [11.323607, 1.5195, 22.003945], [9.926978, 1.5195, 27.630372], [3.826342, 0.0, 18.752829], [14.723585, 0.0, 24.394613], [9.953342, 1.5195, 18.752829], [8.554656, 1.5195, 24.384629], [12.97041, -0.0, 15.127334], [11.675668, 0.0, 20.845753], [10.259892, -0.0, 26.458462], [7.007348, 1.5195, 15.221415], [5.548668, 1.5195, 20.845753], [16.422385, 1.5195, 26.553388], [7.057987, 0.0, 18.140025], [5.664086, 0.0, 23.777124], [13.161199, 1.5195, 18.111989], [11.791086, 1.5195, 23.777124], [9.875249, 0.0, 15.81897], [8.451585, 0.0, 21.462196], [7.049583, -0.0, 27.107694], [3.619567, 1.5195, 15.859917], [14.578585, 1.5195, 21.462196], [13.1629, 1.5195, 27.028827]]}}, "run_times": ["r²SCAN relaxation of a strained layer in the DFT code (20 atoms): 19 s on 16 vCPUs (AMD EPYC).", "r²SCAN bands and permittivity of a strained layer in the DFT code (20 atoms): 83 s on 16 vCPUs (Intel Xeon).", "r²SCAN, HSE06, dielectric-dependent hybrid and spin–orbit levels of a strained layer in the DFT code (20 atoms): 45 s on 16 vCPUs (AMD EPYC).", "r²SCAN relaxation of a strained layer in the DFT code (20 atoms): 25 s on 16 vCPUs (AMD EPYC).", "r²SCAN bands and permittivity of a strained layer in the DFT code (20 atoms): 334 s on 16 vCPUs (AMD EPYC).", "r²SCAN, HSE06, dielectric-dependent hybrid and spin–orbit levels of a strained layer in the DFT code (20 atoms): 135 s on 16 vCPUs (Intel Xeon).", "r²SCAN relaxation of the superlattice (100 atoms): 121 s on 16 vCPUs (Intel Xeon)."]}